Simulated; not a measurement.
{"formula": "CdTe", "space_group": "Pnma", "property": "band gap", "method": {"name": "HSE06, without phonons or spin–orbit coupling, but for the values that name the coupling", "program": "dft", "known_error": "In our tests on 150 semiconductors to which it gave 1 to 4 eV, HSE06 missed the measured gap by 0.3 eV on average, and was up to about 1 eV too narrow in ionic ones."}, "notes": ["The change that spin–orbit coupling makes to the gap is from HSE06 made self-consistent with it.", "In our tests on 16 gaps under 4 eV, HSE06 with the coupling was 0.2 eV narrower than measured on average, and it can be 1 eV narrower in an ionic crystal."], "values": {"band_gap_eV": 1.2, "gap_type": "direct", "valence_top_at": "Γ", "conduction_bottom_at": "Γ", "least_direct_gap_eV": 1.2, "band_gap_with_spin_orbit_eV": 0.97, "least_direct_gap_with_spin_orbit_eV": 0.97}, "measured": ["Measured on CdTe (F-43m): band gap 1.5 eV (single crystal, 300 K, photoacoustic absorption edge).", "Measured on CdTe (zinc blende, F-43m): band gap 1.5 eV.", "Measured on CdTe (F-43m): band gap 1.4 eV (p-type electrode).", "Measured on CdTe (cubic, F-43m): band gap 1.45 eV.", "Measured on CdTe (cubic, F-43m): band gap 1.44 eV (direct).", "Measured on CdTe (sphalerite, F-43m): band gap 1.5 eV (at Γ)."], "structure": {"cell": {"a": 7.155, "b": 4.803, "c": 7.679}, "sites": [["Cd", "4c", 0.1194, 0.25, 0.1241], ["Te", "4c", 0.2306, 0.25, 0.4749]], "relaxed_in": "r²SCAN+rVV10", "starting_structure": "a calculated one from the Alexandria database"}, "ground_state": {"method": "r²SCAN+rVV10", "program": "dft", "energy_above_hull_meV_per_atom": 79, "band_gap_eV": 0.84, "band_gap_with_spin_orbit_eV": 0.64, "magnetic_order": "none"}, "notes_on_the_results": {"notes": ["The remaining notes are on the crystal's structure and ground state.", "The crystal lies 79 meV per atom above another structure of this formula, a measured one (COD 9008840) in space group F-43m."]}, "run_times": {"this_property": ["HSE06 single point with band energies, 2 runs (8 atoms, bands at 1 k-point): 11 s (16 k-points) and 21 s (64 k-points) on 16 vCPUs (AMD EPYC).", "HSE06+SOC single point with band energies (8 atoms, 16 k-points, bands at 1 k-point): 70 s on 16 vCPUs (AMD EPYC).", "Together these used 27 vCPU-minutes."]}}